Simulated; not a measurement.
{"formula": "LiSb2F7", "space_group": "Pnma", "property": "effective masses", "method": {"name": "r²SCAN+rVV10 without spin–orbit coupling or phonons, as the bare bands' conductivity masses, averaged over each edge's carriers at 300 K", "program": "The DFT code and BoltzTraP2 26.3.1", "known_error": "In our tests against HSE06 with spin–orbit coupling, r²SCAN's mean masses were 8% off for the electrons of 12 semiconductors and 13% off for the holes of nine, which were mostly too light."}, "notes": ["The layers lie in the ac plane.", "By the lengths of its bonds it only just counts as layered, so the mass within its layers needn't be that of separate sheets.", "A carrier's mass is the harmonic mean over directions.", "The distance to the next band is the least at one k-point, among the states within 0.1 eV of the edge.", "Spin–orbit coupling on its heavy atoms can change the masses markedly.", "Coordinates of k are in the reciprocal axes of the conventional cell.", "The remaining notes are on the crystal's structure and ground state.", "The gap of a halide in r²SCAN+rVV10 is typically 25 to 35% too narrow, by our tests."], "caution": "The crystal's structure or ground state is in some doubt; see the notes after the results.", "values": {"electron_mass_mₑ": 0.73, "electron_masses_by_direction_mₑ": {"along b": 0.47, "along a": 0.97, "along c": 1.0}, "electron_mass_within_layers_mₑ": 1.0, "electron_density_of_states_mass_mₑ": 0.77, "effective_density_of_conduction_states_at_300_K_per_cm3": 1.7e+19, "conduction_bottom_at": "Γ", "distance_to_the_next_conduction_band_eV": 0.19, "hole_mass_mₑ": 2.5, "hole_masses_by_direction_mₑ": {"along b": 1.1, "along c": 7.4, "along a": 7.7}, "hole_mass_within_layers_mₑ": 7.5, "hole_density_of_states_mass_mₑ": 7.6, "effective_density_of_valence_states_at_300_K_per_cm3": 5.2e+20, "valence_top_at": "near k = (0.2, 0, 0.26)", "distance_to_the_next_valence_band_eV": 0.0}, "structure": {"cell": {"a": 8.516, "b": 14.351, "c": 4.631}, "sites": [["Li", "4c", 0.0821, 0.25, 0.1449], ["Sb", "8d", 0.1086, 0.5992, 0.2864], ["F", "4c", 0.4087, 0.25, 0.6259], ["F", "8d", -0.0058, 0.6567, 0.6022], ["F", "8d", 0.1495, -0.0019, 0.5974], ["F", "8d", 0.1978, 0.153, 0.9432]], "relaxed_in": "r²SCAN+rVV10", "starting_structure": "a calculated one from the Materials Project"}, "ground_state": {"method": "r²SCAN+rVV10", "program": "dft", "energy_above_hull_meV_per_atom": 0, "magnetic_order": "none"}, "notes_on_the_results": {"notes": ["The remaining notes are on the crystal's structure and ground state.", "Learned potentials relaxed some other structures of this formula and put them higher, and DFT didn't calculate them, so one may still be lower."]}, "run_times": {"this_property": ["r²SCAN+rVV10 single point with band energies, 6 runs (40 atoms, 16 k-points): from 15 s (bands at 30 k-points) to 69 s (bands at 320 k-points) on 16 vCPUs (AMD EPYC), summing to 4.7 min.", "r²SCAN+rVV10 single point with band energies (40 atoms, 16 k-points, bands at 1 k-point): 18 s on 4 vCPUs (AMD EPYC).", "BoltzTraP2, band interpolation and Boltzmann transport (40 atoms, 8 bands, 727 irreducible k-points): 18 s on 4 vCPUs (AMD EPYC).", "Together these used 78 vCPU-minutes."]}}